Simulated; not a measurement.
{"formula": "CsBe2SbCl8", "space_group": "R-3", "property": "effective masses", "method": {"name": "r²SCAN+rVV10 without spin–orbit coupling or phonons, as the bare bands' conductivity masses, averaged over each edge's carriers at 300 K", "program": "The DFT code and BoltzTraP2 26.3.1"}, "notes": ["A carrier's mass is the harmonic mean over directions.", "The distance to the next band is the least at one k-point, among the states within 0.1 eV of the edge.", "Spin–orbit coupling on its heavy atoms can change the masses markedly.", "Coordinates of k are in the reciprocal axes of the conventional cell.", "The remaining notes are on the crystal's structure and ground state.", "The gap of a halide in r²SCAN+rVV10 is typically 25 to 35% too narrow, by our tests.", "With spin–orbit coupling a gap in r²SCAN+rVV10 is usually too narrow, so it needn't be nearer the real one than the gap without."], "caution": "Some of these results are doubtful; see the notes after them.", "values": {"electron_mass_mₑ": 4.6, "electron_masses_by_direction_mₑ": {"in the ab plane": 3.9, "along c": 7.4}, "electron_density_of_states_mass_mₑ": 7.8, "effective_density_of_conduction_states_at_300_K_per_cm3": 5.5e+20, "conduction_bottom_at": "zone-boundary point k = (0.5, 0, 0.5)", "distance_to_the_next_conduction_band_eV": 0.0, "hole_mass_mₑ": 3.1, "hole_masses_by_direction_mₑ": {"in the ab plane": 3.0, "along c": 3.1}, "hole_density_of_states_mass_mₑ": 8.1, "effective_density_of_valence_states_at_300_K_per_cm3": 5.8e+20, "valence_top_at": "near k = (0.05, 0.24, 0.42)", "distance_to_the_next_valence_band_eV": 0.16}, "structure": {"cell": {"a": 6.169, "c": 27.518}, "sites": [["Cs", "3a", 0, 0, 0], ["Be", "6c", 0, 0, 0.2495], ["Sb", "3b", 0, 0, 0.5], ["Cl", "6c", 0, 0, 0.3198], ["Cl", "18f", 0.0113, 0.3202, 0.7766]], "relaxed_in": "r²SCAN+rVV10", "starting_structure": "a calculated one from the Alexandria database"}, "ground_state": {"method": "r²SCAN+rVV10", "program": "dft", "energy_above_hull_meV_per_atom": 47, "magnetic_order": "none"}, "notes_on_the_results": {"notes": ["The remaining notes are on the crystal's structure and ground state.", "The crystal's relaxation moved far from the starting structure."], "on_the_method": {"known_error": "We have no test on bands as narrow as its electrons' and holes', whose masses depend strongly on the functional, and whose real carriers often hop as small polarons."}}, "run_times": {"this_property": ["r²SCAN+rVV10 single point with band energies, 5 runs (12 atoms, 32 k-points): from 8 s (bands at 270 k-points) to 18 s (bands at 320 k-points) on 16 vCPUs (Intel Xeon), summing to 68 s.", "r²SCAN+rVV10 single point with band energies (12 atoms, 32 k-points, bands at 1 k-point): 12 s on 4 vCPUs (Intel Xeon).", "BoltzTraP2, band interpolation and Boltzmann transport (12 atoms, 6 bands, 520 irreducible k-points): 5 s on 4 vCPUs (AMD EPYC).", "Together these used 19 vCPU-minutes."]}}